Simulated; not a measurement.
{"material": "amorphous Hf₀.₆Sn₀.₄O₂ on GaN", "family": "amorphous insulators on GaN and silicon carbide", "design": {"channel": "GaN", "host": "Hf", "guest": "Sn", "share": 0.4, "nitrogen": 0}, "what": "one periodic stack of amorphous Hf₀.₆Sn₀.₄O₂ and GaN(0001), with two interfaces", "formula": "Ga120Hf21Sn14H18N120O79", "method": "Quenched from the melt with the learned potential PET-MAD, and partly relaxed in r²SCAN with the channel's inner planes held. The barriers use this stack's line-up, HSE06 edges for the channel, and dielectric-dependent PBE0 edges for the vibrating glass. The channel is two mirrored halves, whose backs are capped with hydrogen and face each other across a gap.", "check_against_measurements": {"summary": "Barriers for holes were compared with 18 photoemission values from three groups, mostly of simple oxides on GaN. A change of insulator within one group's values was 0.63 eV off, against 1.03 eV for predicting no change, but among the metal oxides alone it was hardly better than predicting no change. Barriers for electrons failed the same check (1.6 eV off, no better than no change), and oxynitrides, the interface's own dipole and the other properties are unchecked.", "properties": {"barrier for holes": {"bar": "missed, with an error in a change of 0.63 eV, where 0.5 was allowed and predicting no change gives 1.03", "least_change_taken_as_resolved": "0.65 eV"}}, "failed": {"barrier for electrons": "an error in a change of 1.63 eV, against a bar of 0.50 and 1.60 for predicting no change"}}, "known_limit": "Against 12 measured cases on GaN and SiC, ten of this method's conduction edges were within about 0.8 eV, as often high as low. MgO's was about 3 eV too low, and that of an oxide of Al and Ti 1.5 eV too high. So a change in the barrier for electrons between insulators was no better than predicting none.", "caveats": ["By our own rule, a cell is partly crystallised if its cations' strongest Bragg peak is over half a perfect crystal's. Glassy ones have 0.15 to 0.4 of it, and some lie between.", "The hybrid's gaps of these glasses can miss those of real films by about 2 eV either way. Silica's is 9.9 eV against a measured 8.9 (Afanas'ev and Stesmans, 2000), and MgO's barriers on GaN are 2.3 eV for holes and 0.1 for electrons, against a measured 1.2 and 2.8 (Supardan and colleagues, 2019)."], "against_photoemission": "This very pair wasn't compared. In the check's HfO₂ on GaN, the barrier for holes is 0.31 eV above the median of 2 series of measurements (whose values span 1.3 eV). This design may miss by another amount.", "quench_ps": 14.1, "partly_crystallised": false, "strongest_bragg_peak_of_the_cations": 0.223, "barriers_ev": {"electrons": 0.464, "holes": 0.984}, "r2scan_gap_at_one_k_point_ev": 2.33, "largest_force_left_ev_angstrom": 0.064, "structure_from_learned_potential": {"lattice_angstrom": [[9.567, 5.524, 0.0], [-9.567, 5.524, 0.0], [0.0, 0.0, 44.185]], "sites_fractional": [["Ga", 0.9962, 0.5028, 0.6329], ["Ga", 0.1657, 0.8318, 0.6377], ["Ga", 0.0005, 0.0008, 0.6339], ["Ga", 0.1633, 0.3338, 0.6349], ["Ga", 0.3319, 0.6699, 0.6359], ["Ga", 0.3316, 0.1696, 0.6365], ["Ga", 0.4983, 0.4974, 0.6359], ["Ga", 0.6635, 0.8324, 0.6335], ["Ga", 0.5039, 0.0037, 0.6368], ["Ga", 0.6635, 0.336, 0.6356], ["Ga", 0.833, 0.6633, 0.6336], ["Ga", 0.8294, 0.1605, 0.6337], ["N", 0.1662, 0.6681, 0.6205], ["N", 0.333, 0.0006, 0.6229], ["N", 0.1641, 0.1679, 0.6201], ["N", 0.3316, 0.5013, 0.6218], ["N", 0.4989, 0.8356, 0.6203], ["N", 0.4955, 0.3325, 0.6202], ["N", 0.6656, 0.6652, 0.6206], ["N", 0.8324, 0.9965, 0.6196], ["N", 0.6662, 0.169, 0.621], ["N", 0.8296, 0.499, 0.619], ["N", 0.0015, 0.8332, 0.6211], ["N", 0.9958, 0.3329, 0.6206], ["Ga", 0.1672, 0.6676, 0.5764], ["Ga", 0.3333, 0.0001, 0.5776], ["Ga", 0.1668, 0.167, 0.5762], ["Ga", 0.3334, 0.5004, 0.5769], ["Ga", 0.4996, 0.8339, 0.5764], ["Ga", 0.4992, 0.3332, 0.5765], ["Ga", 0.6663, 0.6661, 0.5763], ["Ga", 0.8334, 0.9995, 0.5757], ["Ga", 0.6661, 0.167, 0.5766], ["Ga", 0.8324, 0.4994, 0.5756], ["Ga", 0.0009, 0.8333, 0.5766], ["Ga", 0.9996, 0.3332, 0.5763], ["N", 0.0, 0.5, 0.5617], ["N", 0.1667, 0.8333, 0.5617], ["N", 0.0, 0.0, 0.5617], ["N", 0.1667, 0.3333, 0.5617], ["N", 0.3333, 0.6667, 0.5617], ["N", 0.3333, 0.1667, 0.5617], ["N", 0.5, 0.5, 0.5617], ["N", 0.6667, 0.8333, 0.5617], ["N", 0.5, 0.0, 0.5617], ["N", 0.6667, 0.3333, 0.5617], ["N", 0.8333, 0.6667, 0.5617], ["N", 0.8333, 0.1667, 0.5617], ["Ga", 0.0, 0.5, 0.5174], ["Ga", 0.1667, 0.8333, 0.5174], ["Ga", 0.0, 0.0, 0.5174], ["Ga", 0.1667, 0.3333, 0.5174], ["Ga", 0.3333, 0.6667, 0.5174], ["Ga", 0.3333, 0.1667, 0.5174], ["Ga", 0.5, 0.5, 0.5174], ["Ga", 0.6667, 0.8333, 0.5174], ["Ga", 0.5, 0.0, 0.5174], ["Ga", 0.6667, 0.3333, 0.5174], ["Ga", 0.8333, 0.6667, 0.5174], ["Ga", 0.8333, 0.1667, 0.5174], ["N", 0.1667, 0.6667, 0.503], ["N", 0.3333, 1.0, 0.503], ["N", 0.1667, 0.1667, 0.503], ["N", 0.3333, 0.5, 0.503], ["N", 0.5, 0.8333, 0.503], ["N", 0.5, 0.3333, 0.503], ["N", 0.6667, 0.6667, 0.503], ["N", 0.8333, 1.0, 0.503], ["N", 0.6667, 0.1667, 0.503], ["N", 0.8333, 0.5, 0.503], ["N", 0.0, 0.8333, 0.503], ["N", 1.0, 0.3333, 0.503], ["Ga", 0.1667, 0.6667, 0.4587], ["Ga", 0.3333, 1.0, 0.4587], ["Ga", 0.1667, 0.1667, 0.4587], ["Ga", 0.3333, 0.5, 0.4587], ["Ga", 0.5, 0.8333, 0.4587], ["Ga", 0.5, 0.3333, 0.4587], ["Ga", 0.6667, 0.6667, 0.4587], ["Ga", 0.8333, 1.0, 0.4587], ["Ga", 0.6667, 0.1667, 0.4587], ["Ga", 0.8333, 0.5, 0.4587], ["Ga", 0.0, 0.8333, 0.4587], ["Ga", 1.0, 0.3333, 0.4587], ["N", 0.0, 0.5, 0.4442], ["N", 0.1667, 0.8333, 0.4442], ["N", 0.0, 0.0, 0.4442], ["N", 0.1667, 0.3333, 0.4442], ["N", 0.3333, 0.6667, 0.4442], ["N", 0.3333, 0.1667, 0.4442], ["N", 0.5, 0.5, 0.4442], ["N", 0.6667, 0.8333, 0.4442], ["N", 0.5, 0.0, 0.4442], ["N", 0.6667, 0.3333, 0.4442], ["N", 0.8333, 0.6667, 0.4442], ["N", 0.8333, 0.1667, 0.4442], ["Ga", 0.0, 0.5, 0.3999], ["Ga", 0.1667, 0.8333, 0.3999], ["Ga", 0.0, 0.0, 0.3999], ["Ga", 0.1667, 0.3333, 0.3999], ["Ga", 0.3333, 0.6667, 0.3999], ["Ga", 0.3333, 0.1667, 0.3999], ["Ga", 0.5, 0.5, 0.3999], ["Ga", 0.6667, 0.8333, 0.3999], ["Ga", 0.5, 0.0, 0.3999], ["Ga", 0.6667, 0.3333, 0.3999], ["Ga", 0.8333, 0.6667, 0.3999], ["Ga", 0.8333, 0.1667, 0.3999], ["N", 0.1667, 0.6667, 0.3854], ["N", 0.3333, 1.0, 0.3854], ["N", 0.1667, 0.1667, 0.3854], ["N", 0.3333, 0.5, 0.3854], ["N", 0.5, 0.8333, 0.3854], ["N", 0.5, 0.3333, 0.3854], ["N", 0.6667, 0.6667, 0.3854], ["N", 0.8333, 1.0, 0.3854], ["N", 0.6667, 0.1667, 0.3854], ["N", 0.8333, 0.5, 0.3854], ["N", 0.0, 0.8333, 0.3854], ["N", 1.0, 0.3333, 0.3854], ["H", 0.3333, 1.0, 0.3623], ["H", 0.1667, 0.1667, 0.3623], ["H", 0.3333, 0.5, 0.3623], ["H", 0.5, 0.8333, 0.3623], ["H", 0.6667, 0.6667, 0.3623], ["H", 0.6667, 0.1667, 0.3623], ["H", 0.8333, 0.5, 0.3623], ["H", 0.0, 0.8333, 0.3623], ["H", 1.0, 0.3333, 0.3623], ["Ga", 0.0017, 0.4982, 0.0011], ["Ga", 0.1695, 0.8304, 0.0016], ["Ga", 0.0008, 0.9968, 0.0012], ["Ga", 0.1671, 0.3311, 0.9986], ["Ga", 0.3327, 0.6615, 0.0], ["Ga", 0.3327, 0.1656, 0.0023], ["Ga", 0.4996, 0.4977, 0.0], ["Ga", 0.6652, 0.8307, 0.9989], ["Ga", 0.4983, 0.9957, 0.9984], ["Ga", 0.6701, 0.3319, 0.9992], ["Ga", 0.8286, 0.6636, 0.0017], ["Ga", 0.833, 0.163, 0.9999], ["N", 0.1671, 0.6632, 0.0153], ["N", 0.3349, 0.9991, 0.0147], ["N", 0.1656, 0.1657, 0.0152], ["N", 0.3328, 0.4944, 0.0147], ["N", 0.4997, 0.8307, 0.014], ["N", 0.504, 0.3323, 0.0145], ["N", 0.6635, 0.666, 0.015], ["N", 0.8321, 0.9964, 0.0139], ["N", 0.6654, 0.1636, 0.0137], ["N", 0.8337, 0.4981, 0.0143], ["N", 1.0, 0.8288, 0.0151], ["N", 0.9994, 0.329, 0.0144], ["Ga", 0.167, 0.6661, 0.0591], ["Ga", 0.3342, 0.9999, 0.0589], ["Ga", 0.1665, 0.1673, 0.059], ["Ga", 0.3331, 0.499, 0.0585], ["Ga", 0.5001, 0.8331, 0.0582], ["Ga", 0.5013, 0.3338, 0.0587], ["Ga", 0.6658, 0.6669, 0.0589], ["Ga", 0.8328, 0.9993, 0.0585], ["Ga", 0.6662, 0.1661, 0.0582], ["Ga", 0.8333, 0.4995, 0.0588], ["Ga", 0.0003, 0.8329, 0.059], ["Ga", 0.0003, 0.3324, 0.0585], ["N", 0.0, 0.5, 0.0733], ["N", 0.1667, 0.8333, 0.0733], ["N", 0.0, 0.0, 0.0733], ["N", 0.1667, 0.3333, 0.0733], ["N", 0.3333, 0.6667, 0.0733], ["N", 0.3333, 0.1667, 0.0733], ["N", 0.5, 0.5, 0.0733], ["N", 0.6667, 0.8333, 0.0733], ["N", 0.5, 0.0, 0.0733], ["N", 0.6667, 0.3333, 0.0733], ["N", 0.8333, 0.6667, 0.0733], ["N", 0.8333, 0.1667, 0.0733], ["Ga", 0.0, 0.5, 0.1176], ["Ga", 0.1667, 0.8333, 0.1176], ["Ga", 0.0, 0.0, 0.1176], ["Ga", 0.1667, 0.3333, 0.1176], ["Ga", 0.3333, 0.6667, 0.1176], ["Ga", 0.3333, 0.1667, 0.1176], ["Ga", 0.5, 0.5, 0.1176], ["Ga", 0.6667, 0.8333, 0.1176], ["Ga", 0.5, 0.0, 0.1176], ["Ga", 0.6667, 0.3333, 0.1176], ["Ga", 0.8333, 0.6667, 0.1176], ["Ga", 0.8333, 0.1667, 0.1176], ["N", 0.1667, 0.6667, 0.132], ["N", 0.3333, 1.0, 0.132], ["N", 0.1667, 0.1667, 0.132], ["N", 0.3333, 0.5, 0.132], ["N", 0.5, 0.8333, 0.132], ["N", 0.5, 0.3333, 0.132], ["N", 0.6667, 0.6667, 0.132], ["N", 0.8333, 1.0, 0.132], ["N", 0.6667, 0.1667, 0.132], ["N", 0.8333, 0.5, 0.132], ["N", 0.0, 0.8333, 0.132], ["N", 1.0, 0.3333, 0.132], ["Ga", 0.1667, 0.6667, 0.1763], ["Ga", 0.3333, 1.0, 0.1763], ["Ga", 0.1667, 0.1667, 0.1763], ["Ga", 0.3333, 0.5, 0.1763], ["Ga", 0.5, 0.8333, 0.1763], ["Ga", 0.5, 0.3333, 0.1763], ["Ga", 0.6667, 0.6667, 0.1763], ["Ga", 0.8333, 1.0, 0.1763], ["Ga", 0.6667, 0.1667, 0.1763], ["Ga", 0.8333, 0.5, 0.1763], ["Ga", 0.0, 0.8333, 0.1763], ["Ga", 1.0, 0.3333, 0.1763], ["N", 0.0, 0.5, 0.1908], ["N", 0.1667, 0.8333, 0.1908], ["N", 0.0, 0.0, 0.1908], ["N", 0.1667, 0.3333, 0.1908], ["N", 0.3333, 0.6667, 0.1908], ["N", 0.3333, 0.1667, 0.1908], ["N", 0.5, 0.5, 0.1908], ["N", 0.6667, 0.8333, 0.1908], ["N", 0.5, 0.0, 0.1908], ["N", 0.6667, 0.3333, 0.1908], ["N", 0.8333, 0.6667, 0.1908], ["N", 0.8333, 0.1667, 0.1908], ["Ga", 0.0, 0.5, 0.2351], ["Ga", 0.1667, 0.8333, 0.2351], ["Ga", 0.0, 0.0, 0.2351], ["Ga", 0.1667, 0.3333, 0.2351], ["Ga", 0.3333, 0.6667, 0.2351], ["Ga", 0.3333, 0.1667, 0.2351], ["Ga", 0.5, 0.5, 0.2351], ["Ga", 0.6667, 0.8333, 0.2351], ["Ga", 0.5, 0.0, 0.2351], ["Ga", 0.6667, 0.3333, 0.2351], ["Ga", 0.8333, 0.6667, 0.2351], ["Ga", 0.8333, 0.1667, 0.2351], ["N", 0.1667, 0.6667, 0.2496], ["N", 0.3333, 1.0, 0.2496], ["N", 0.1667, 0.1667, 0.2496], ["N", 0.3333, 0.5, 0.2496], ["N", 0.5, 0.8333, 0.2496], ["N", 0.5, 0.3333, 0.2496], ["N", 0.6667, 0.6667, 0.2496], ["N", 0.8333, 1.0, 0.2496], ["N", 0.6667, 0.1667, 0.2496], ["N", 0.8333, 0.5, 0.2496], ["N", 0.0, 0.8333, 0.2496], ["N", 1.0, 0.3333, 0.2496], ["H", 0.3333, 1.0, 0.2727], ["H", 0.1667, 0.1667, 0.2727], ["H", 0.3333, 0.5, 0.2727], ["H", 0.5, 0.8333, 0.2727], ["H", 0.6667, 0.6667, 0.2727], ["H", 0.6667, 0.1667, 0.2727], ["H", 0.8333, 0.5, 0.2727], ["H", 0.0, 0.8333, 0.2727], ["H", 1.0, 0.3333, 0.2727], ["Hf", 0.8665, 0.6562, 0.8207], ["O", 0.9808, 0.5038, 0.6745], ["O", 0.4562, 0.1333, 0.9116], ["O", 0.166, 0.8104, 0.6799], ["O", 0.8159, 0.5068, 0.73], ["Hf", 0.1508, 0.1658, 0.701], ["Hf", 0.3274, 0.9255, 0.9254], ["O", 0.0035, 0.4825, 0.9592], ["O", 0.5344, 0.9461, 0.8448], ["O", 0.4018, 0.0257, 0.7351], ["O", 0.7132, 0.1808, 0.9051], ["O", 0.2803, 0.3653, 0.8475], ["Sn", 0.1657, 0.1544, 0.9343], ["O", 0.845, 0.7945, 0.9079], ["O", 0.3366, 0.2975, 0.9067], ["O", 0.9362, 0.5446, 0.8458], ["Sn", 0.2122, 0.7927, 0.7818], ["O", 0.4001, 0.5557, 0.7906], ["O", 0.5705, 0.1746, 0.7881], ["O", 0.6072, 0.4856, 0.9049], ["O", 0.1702, 0.5901, 0.7878], ["O", 0.3501, 0.6955, 0.6774], ["O", 0.6506, 0.3487, 0.6757], ["O", 0.3287, 0.6431, 0.9595], ["O", 0.6805, 0.2716, 0.8491], ["Hf", 0.3499, 0.8754, 0.706], ["O", 0.2552, 0.9876, 0.798], ["O", 0.7997, 0.1339, 0.8152], ["O", 0.1631, 0.3251, 0.9563], ["O", 0.6674, 0.8323, 0.6759], ["O", 0.417, 0.166, 0.8504], ["Hf", 0.5023, 0.3169, 0.9322], ["Sn", 0.2157, 0.0135, 0.8419], ["Hf", 0.6849, 0.0292, 0.7101], ["O", 0.1668, 0.9768, 0.9156], ["Hf", 0.9999, 0.8052, 0.9362], ["O", 0.9053, 0.3477, 0.779], ["Sn", 0.8468, 0.3291, 0.9335], ["O", 0.771, 0.2465, 0.7168], ["O", 0.0103, 0.3909, 0.9055], ["Hf", 0.8888, 0.9193, 0.8718], ["O", 0.5215, 0.0052, 0.6789], ["Hf", 0.4763, 0.6572, 0.7044], ["O", 0.3364, 0.1874, 0.9607], ["O", 0.7802, 0.7749, 0.8405], ["Hf", 0.1093, 0.2889, 0.8745], ["O", 0.2599, 0.4733, 0.8946], ["O", 0.6693, 0.8346, 0.9558], ["Hf", 0.5433, 0.1012, 0.873], ["Hf", 0.0048, 0.6523, 0.7105], ["Hf", 0.7289, 0.3157, 0.7554], ["O", 0.5252, 0.4958, 0.9587], ["Hf", 0.6768, 0.9949, 0.9278], ["O", 0.2161, 0.1442, 0.7394], ["Sn", 0.5532, 0.3162, 0.8199], ["O", 0.035, 0.3586, 0.8422], ["O", 0.7355, 0.6546, 0.7865], ["O", 0.4522, 0.6372, 0.8461], ["O", 0.184, 0.7618, 0.7366], ["O", 0.6842, 0.3381, 0.9557], ["Hf", 0.2475, 0.5017, 0.8204], ["O", 0.2332, 0.6528, 0.8475], ["Hf", 0.9631, 0.3336, 0.6966], ["O", 0.8201, 0.6799, 0.9603], ["Sn", 0.6005, 0.9945, 0.797], ["O", 0.4089, 0.8473, 0.788], ["Sn", 0.1831, 0.5168, 0.9321], ["O", 0.0506, 0.4988, 0.7266], ["O", 0.7174, 0.0892, 0.7577], ["O", 0.8324, 0.1392, 0.6755], ["O", 0.5074, 0.5148, 0.6778], ["O", 0.2901, 0.9066, 0.8715], ["Sn", 0.6403, 0.4724, 0.7056], ["O", 0.6604, 0.6615, 0.7227], ["O", 0.8145, 0.1554, 0.9576], ["O", 0.0816, 0.0804, 0.8537], ["O", 0.0334, 0.8179, 0.8516], ["O", 0.4917, 0.9793, 0.9569], ["O", 0.0194, 0.1329, 0.9051], ["O", 0.8432, 0.6639, 0.6764], ["O", 0.6629, 0.8461, 0.7888], ["Sn", 0.933, 0.1737, 0.7765], ["O", 0.3021, 0.1821, 0.6766], ["Sn", 0.6579, 0.6659, 0.9314], ["O", 0.8059, 0.9471, 0.7267], ["Hf", 0.0981, 0.6926, 0.8722], ["O", 0.3968, 0.2858, 0.794], ["O", 0.1338, 0.332, 0.7887], ["Sn", 0.83, 0.8229, 0.6959], ["O", 0.5059, 0.8407, 0.7236], ["O", 0.5787, 0.4934, 0.8398], ["O", 0.0118, 0.7389, 0.7908], ["O", 0.5218, 0.6724, 0.9007], ["O", 0.9994, 0.9933, 0.677], ["Hf", 0.5815, 0.6606, 0.81], ["Hf", 0.4472, 0.4815, 0.8775], ["O", 0.9456, 0.7996, 0.7293], ["Sn", 0.3769, 0.1568, 0.7614], ["O", 0.7544, 0.4379, 0.8016], ["Hf", 0.4147, 0.7657, 0.8719], ["O", 0.0304, 0.2516, 0.7325], ["O", 0.129, 0.3183, 0.6768], ["O", 0.4998, 0.9271, 0.9029], ["O", 0.9556, 0.0096, 0.7824], ["O", 0.5548, 0.3267, 0.7398], ["O", 0.1763, 0.8271, 0.9597], ["O", 0.0208, 0.992, 0.9603], ["Hf", 0.8305, 0.8366, 0.7625], ["O", 0.9946, 0.6588, 0.9102], ["Sn", 0.1727, 0.464, 0.7542], ["Sn", 0.8615, 0.3481, 0.825], ["O", 0.7516, 0.9608, 0.8902], ["O", 0.3308, 0.5102, 0.7282], ["O", 0.2538, 0.7133, 0.9067]]}, "structure_after_r2scan": {"lattice_angstrom": [[9.567, 5.524, 0.0], [-9.567, 5.524, 0.0], [0.0, 0.0, 44.185]], "sites_fractional": [["Ga", 0.9968, 0.5046, 0.6329], ["Ga", 0.1666, 0.8331, 0.6374], ["Ga", 0.001, 0.0022, 0.6336], ["Ga", 0.1637, 0.3351, 0.6347], ["Ga", 0.3328, 0.6714, 0.6358], ["Ga", 0.3314, 0.171, 0.6362], ["Ga", 0.499, 0.4994, 0.6359], ["Ga", 0.6639, 0.8338, 0.6334], ["Ga", 0.5044, 0.0053, 0.6364], ["Ga", 0.6638, 0.3377, 0.6355], ["Ga", 0.833, 0.6646, 0.6336], ["Ga", 0.8303, 0.1627, 0.6337], ["N", 0.167, 0.6695, 0.6205], ["N", 0.3335, 0.0021, 0.6228], ["N", 0.1641, 0.1691, 0.6199], ["N", 0.3324, 0.5026, 0.6218], ["N", 0.4995, 0.8371, 0.6202], ["N", 0.4958, 0.3342, 0.6202], ["N", 0.666, 0.6666, 0.6205], ["N", 0.8329, 0.9983, 0.6195], ["N", 0.667, 0.1709, 0.6209], ["N", 0.8302, 0.5006, 0.619], ["N", 0.0018, 0.8343, 0.6211], ["N", 0.9965, 0.3347, 0.6205], ["Ga", 0.1673, 0.6677, 0.5764], ["Ga", 0.3334, 0.0003, 0.5776], ["Ga", 0.1668, 0.1672, 0.5762], ["Ga", 0.3336, 0.5006, 0.577], ["Ga", 0.4997, 0.8341, 0.5764], ["Ga", 0.4992, 0.3334, 0.5765], ["Ga", 0.6664, 0.6662, 0.5763], ["Ga", 0.8334, 0.9997, 0.5757], ["Ga", 0.6662, 0.1673, 0.5767], ["Ga", 0.8324, 0.4996, 0.5756], ["Ga", 0.0009, 0.8333, 0.5766], ["Ga", 0.9996, 0.3334, 0.5762], ["N", 0.0, 0.5, 0.5617], ["N", 0.1667, 0.8333, 0.5617], ["N", 0.0, 0.0, 0.5617], ["N", 0.1667, 0.3333, 0.5617], ["N", 0.3333, 0.6667, 0.5617], ["N", 0.3333, 0.1667, 0.5617], ["N", 0.5, 0.5, 0.5617], ["N", 0.6667, 0.8333, 0.5617], ["N", 0.5, 0.0, 0.5617], ["N", 0.6667, 0.3333, 0.5617], ["N", 0.8333, 0.6667, 0.5617], ["N", 0.8333, 0.1667, 0.5617], ["Ga", 0.0, 0.5, 0.5174], ["Ga", 0.1667, 0.8333, 0.5174], ["Ga", 0.0, 0.0, 0.5174], ["Ga", 0.1667, 0.3333, 0.5174], ["Ga", 0.3333, 0.6667, 0.5174], ["Ga", 0.3333, 0.1667, 0.5174], ["Ga", 0.5, 0.5, 0.5174], ["Ga", 0.6667, 0.8333, 0.5174], ["Ga", 0.5, 0.0, 0.5174], ["Ga", 0.6667, 0.3333, 0.5174], ["Ga", 0.8333, 0.6667, 0.5174], ["Ga", 0.8333, 0.1667, 0.5174], ["N", 0.1667, 0.6667, 0.503], ["N", 0.3333, 1.0, 0.503], ["N", 0.1667, 0.1667, 0.503], ["N", 0.3333, 0.5, 0.503], ["N", 0.5, 0.8333, 0.503], ["N", 0.5, 0.3333, 0.503], ["N", 0.6667, 0.6667, 0.503], ["N", 0.8333, 1.0, 0.503], ["N", 0.6667, 0.1667, 0.503], ["N", 0.8333, 0.5, 0.503], ["N", 0.0, 0.8333, 0.503], ["N", 1.0, 0.3333, 0.503], ["Ga", 0.1667, 0.6667, 0.4587], ["Ga", 0.3333, 1.0, 0.4587], ["Ga", 0.1667, 0.1667, 0.4587], ["Ga", 0.3333, 0.5, 0.4587], ["Ga", 0.5, 0.8333, 0.4587], ["Ga", 0.5, 0.3333, 0.4587], ["Ga", 0.6667, 0.6667, 0.4587], ["Ga", 0.8333, 1.0, 0.4587], ["Ga", 0.6667, 0.1667, 0.4587], ["Ga", 0.8333, 0.5, 0.4587], ["Ga", 0.0, 0.8333, 0.4587], ["Ga", 1.0, 0.3333, 0.4587], ["N", 0.0, 0.5, 0.4442], ["N", 0.1667, 0.8333, 0.4442], ["N", 0.0, 0.0, 0.4442], ["N", 0.1667, 0.3333, 0.4442], ["N", 0.3333, 0.6667, 0.4442], ["N", 0.3333, 0.1667, 0.4442], ["N", 0.5, 0.5, 0.4442], ["N", 0.6667, 0.8333, 0.4442], ["N", 0.5, 0.0, 0.4442], ["N", 0.6667, 0.3333, 0.4442], ["N", 0.8333, 0.6667, 0.4442], ["N", 0.8333, 0.1667, 0.4442], ["Ga", 0.0, 0.5, 0.3999], ["Ga", 0.1667, 0.8333, 0.3999], ["Ga", 0.0, 0.0, 0.3999], ["Ga", 0.1667, 0.3333, 0.3999], ["Ga", 0.3333, 0.6667, 0.3999], ["Ga", 0.3333, 0.1667, 0.3999], ["Ga", 0.5, 0.5, 0.3999], ["Ga", 0.6667, 0.8333, 0.3999], ["Ga", 0.5, 0.0, 0.3999], ["Ga", 0.6667, 0.3333, 0.3999], ["Ga", 0.8333, 0.6667, 0.3999], ["Ga", 0.8333, 0.1667, 0.3999], ["N", 0.1667, 0.6667, 0.3854], ["N", 0.3333, 1.0, 0.3854], ["N", 0.1667, 0.1667, 0.3854], ["N", 0.3333, 0.5, 0.3854], ["N", 0.5, 0.8333, 0.3854], ["N", 0.5, 0.3333, 0.3854], ["N", 0.6667, 0.6667, 0.3854], ["N", 0.8333, 1.0, 0.3854], ["N", 0.6667, 0.1667, 0.3854], ["N", 0.8333, 0.5, 0.3854], ["N", 0.0, 0.8333, 0.3854], ["N", 1.0, 0.3333, 0.3854], ["H", 0.3333, 1.0, 0.3623], ["H", 0.1667, 0.1667, 0.3623], ["H", 0.3333, 0.5, 0.3623], ["H", 0.5, 0.8333, 0.3623], ["H", 0.6667, 0.6667, 0.3623], ["H", 0.6667, 0.1667, 0.3623], ["H", 0.8333, 0.5, 0.3623], ["H", 0.0, 0.8333, 0.3623], ["H", 1.0, 0.3333, 0.3623], ["Ga", 0.0036, 0.4999, 0.0011], ["Ga", 0.1715, 0.832, 0.0014], ["Ga", 0.0026, 0.9985, 0.001], ["Ga", 0.1686, 0.3326, 0.9985], ["Ga", 0.3345, 0.6631, 0.9999], ["Ga", 0.3344, 0.1673, 0.0021], ["Ga", 0.5013, 0.4996, 0.9999], ["Ga", 0.667, 0.8324, 0.9988], ["Ga", 0.5002, 0.9975, 0.9984], ["Ga", 0.6718, 0.3334, 0.9992], ["Ga", 0.8304, 0.6654, 0.0017], ["Ga", 0.8348, 0.1647, 0.9999], ["N", 0.169, 0.6648, 0.0152], ["N", 0.3366, 0.0007, 0.0146], ["N", 0.1674, 0.1674, 0.015], ["N", 0.3343, 0.4958, 0.0146], ["N", 0.5014, 0.8323, 0.0139], ["N", 0.5057, 0.334, 0.0143], ["N", 0.6653, 0.6677, 0.0149], ["N", 0.8339, 0.998, 0.0139], ["N", 0.6674, 0.1653, 0.0137], ["N", 0.8354, 0.4997, 0.0142], ["N", 0.002, 0.8305, 0.0149], ["N", 0.0012, 0.3307, 0.0143], ["Ga", 0.1672, 0.6663, 0.059], ["Ga", 0.3343, 0.0001, 0.0588], ["Ga", 0.1666, 0.1676, 0.0589], ["Ga", 0.3332, 0.4991, 0.0585], ["Ga", 0.5003, 0.8332, 0.0581], ["Ga", 0.5015, 0.3341, 0.0586], ["Ga", 0.6659, 0.6672, 0.0588], ["Ga", 0.8329, 0.9995, 0.0584], ["Ga", 0.6663, 0.1663, 0.0582], ["Ga", 0.8334, 0.4997, 0.0587], ["Ga", 0.0004, 0.833, 0.0589], ["Ga", 0.0005, 0.3326, 0.0585], ["N", 0.0, 0.5, 0.0733], ["N", 0.1667, 0.8333, 0.0733], ["N", 0.0, 0.0, 0.0733], ["N", 0.1667, 0.3333, 0.0733], ["N", 0.3333, 0.6667, 0.0733], ["N", 0.3333, 0.1667, 0.0733], ["N", 0.5, 0.5, 0.0733], ["N", 0.6667, 0.8333, 0.0733], ["N", 0.5, 0.0, 0.0733], ["N", 0.6667, 0.3333, 0.0733], ["N", 0.8333, 0.6667, 0.0733], ["N", 0.8333, 0.1667, 0.0733], ["Ga", 0.0, 0.5, 0.1176], ["Ga", 0.1667, 0.8333, 0.1176], ["Ga", 0.0, 0.0, 0.1176], ["Ga", 0.1667, 0.3333, 0.1176], ["Ga", 0.3333, 0.6667, 0.1176], ["Ga", 0.3333, 0.1667, 0.1176], ["Ga", 0.5, 0.5, 0.1176], ["Ga", 0.6667, 0.8333, 0.1176], ["Ga", 0.5, 0.0, 0.1176], ["Ga", 0.6667, 0.3333, 0.1176], ["Ga", 0.8333, 0.6667, 0.1176], ["Ga", 0.8333, 0.1667, 0.1176], ["N", 0.1667, 0.6667, 0.132], ["N", 0.3333, 1.0, 0.132], ["N", 0.1667, 0.1667, 0.132], ["N", 0.3333, 0.5, 0.132], ["N", 0.5, 0.8333, 0.132], ["N", 0.5, 0.3333, 0.132], ["N", 0.6667, 0.6667, 0.132], ["N", 0.8333, 1.0, 0.132], ["N", 0.6667, 0.1667, 0.132], ["N", 0.8333, 0.5, 0.132], ["N", 0.0, 0.8333, 0.132], ["N", 1.0, 0.3333, 0.132], ["Ga", 0.1667, 0.6667, 0.1763], ["Ga", 0.3333, 1.0, 0.1763], ["Ga", 0.1667, 0.1667, 0.1763], ["Ga", 0.3333, 0.5, 0.1763], ["Ga", 0.5, 0.8333, 0.1763], ["Ga", 0.5, 0.3333, 0.1763], ["Ga", 0.6667, 0.6667, 0.1763], ["Ga", 0.8333, 1.0, 0.1763], ["Ga", 0.6667, 0.1667, 0.1763], ["Ga", 0.8333, 0.5, 0.1763], ["Ga", 0.0, 0.8333, 0.1763], ["Ga", 1.0, 0.3333, 0.1763], ["N", 0.0, 0.5, 0.1908], ["N", 0.1667, 0.8333, 0.1908], ["N", 0.0, 0.0, 0.1908], ["N", 0.1667, 0.3333, 0.1908], ["N", 0.3333, 0.6667, 0.1908], ["N", 0.3333, 0.1667, 0.1908], ["N", 0.5, 0.5, 0.1908], ["N", 0.6667, 0.8333, 0.1908], ["N", 0.5, 0.0, 0.1908], ["N", 0.6667, 0.3333, 0.1908], ["N", 0.8333, 0.6667, 0.1908], ["N", 0.8333, 0.1667, 0.1908], ["Ga", 0.0, 0.5, 0.2351], ["Ga", 0.1667, 0.8333, 0.2351], ["Ga", 0.0, 0.0, 0.2351], ["Ga", 0.1667, 0.3333, 0.2351], ["Ga", 0.3333, 0.6667, 0.2351], ["Ga", 0.3333, 0.1667, 0.2351], ["Ga", 0.5, 0.5, 0.2351], ["Ga", 0.6667, 0.8333, 0.2351], ["Ga", 0.5, 0.0, 0.2351], ["Ga", 0.6667, 0.3333, 0.2351], ["Ga", 0.8333, 0.6667, 0.2351], ["Ga", 0.8333, 0.1667, 0.2351], ["N", 0.1667, 0.6667, 0.2496], ["N", 0.3333, 1.0, 0.2496], ["N", 0.1667, 0.1667, 0.2496], ["N", 0.3333, 0.5, 0.2496], ["N", 0.5, 0.8333, 0.2496], ["N", 0.5, 0.3333, 0.2496], ["N", 0.6667, 0.6667, 0.2496], ["N", 0.8333, 1.0, 0.2496], ["N", 0.6667, 0.1667, 0.2496], ["N", 0.8333, 0.5, 0.2496], ["N", 0.0, 0.8333, 0.2496], ["N", 1.0, 0.3333, 0.2496], ["H", 0.3333, 1.0, 0.2727], ["H", 0.1667, 0.1667, 0.2727], ["H", 0.3333, 0.5, 0.2727], ["H", 0.5, 0.8333, 0.2727], ["H", 0.6667, 0.6667, 0.2727], ["H", 0.6667, 0.1667, 0.2727], ["H", 0.8333, 0.5, 0.2727], ["H", 0.0, 0.8333, 0.2727], ["H", 1.0, 0.3333, 0.2727], ["Hf", 0.8717, 0.6617, 0.8208], ["O", 0.9822, 0.5076, 0.6744], ["O", 0.4602, 0.1383, 0.9111], ["O", 0.1687, 0.8144, 0.6796], ["O", 0.8195, 0.5127, 0.7296], ["Hf", 0.1512, 0.1687, 0.7009], ["Hf", 0.3325, 0.9314, 0.9254], ["O", 0.0068, 0.4855, 0.9592], ["O", 0.5385, 0.9509, 0.8443], ["O", 0.4102, 0.0365, 0.7342], ["O", 0.7186, 0.1849, 0.905], ["O", 0.2859, 0.3708, 0.8475], ["Sn", 0.1684, 0.1573, 0.9342], ["O", 0.8488, 0.7977, 0.9078], ["O", 0.3399, 0.301, 0.9065], ["O", 0.9424, 0.5495, 0.8456], ["Sn", 0.2167, 0.7976, 0.782], ["O", 0.4065, 0.562, 0.7907], ["O", 0.5763, 0.1816, 0.7876], ["O", 0.6121, 0.4881, 0.9049], ["O", 0.1756, 0.5956, 0.7878], ["O", 0.3521, 0.6973, 0.6771], ["O", 0.6528, 0.3554, 0.6755], ["O", 0.3324, 0.646, 0.9595], ["O", 0.6857, 0.2754, 0.8487], ["Hf", 0.353, 0.8823, 0.7061], ["O", 0.2595, 0.9921, 0.7982], ["O", 0.806, 0.1404, 0.8151], ["O", 0.1674, 0.3282, 0.9561], ["O", 0.6692, 0.8358, 0.6756], ["O", 0.4222, 0.1705, 0.8499], ["Hf", 0.5058, 0.3196, 0.9322], ["Sn", 0.2208, 0.0185, 0.8419], ["Hf", 0.6873, 0.0355, 0.7101], ["O", 0.1689, 0.9791, 0.9152], ["Hf", 0.0037, 0.8071, 0.9361], ["O", 0.9109, 0.3549, 0.7788], ["Sn", 0.8508, 0.3323, 0.9336], ["O", 0.7749, 0.2536, 0.7167], ["O", 0.0143, 0.3931, 0.9056], ["Hf", 0.8935, 0.9247, 0.872], ["O", 0.523, 0.0093, 0.6783], ["Hf", 0.4782, 0.6625, 0.7047], ["O", 0.3394, 0.1884, 0.9605], ["O", 0.7856, 0.7809, 0.8406], ["Hf", 0.1147, 0.2932, 0.8744], ["O", 0.2652, 0.4799, 0.8943], ["O", 0.6726, 0.8376, 0.9556], ["Hf", 0.5483, 0.106, 0.8728], ["Hf", 0.0091, 0.6585, 0.7106], ["Hf", 0.7341, 0.3235, 0.7554], ["O", 0.5288, 0.4994, 0.9586], ["Hf", 0.6799, 0.9976, 0.9277], ["O", 0.2211, 0.1495, 0.739], ["Sn", 0.5582, 0.3214, 0.8197], ["O", 0.0396, 0.3627, 0.8424], ["O", 0.7415, 0.6616, 0.7867], ["O", 0.4583, 0.6424, 0.8464], ["O", 0.1889, 0.7703, 0.7368], ["O", 0.6867, 0.3403, 0.9557], ["Hf", 0.2541, 0.5078, 0.8204], ["O", 0.2402, 0.6606, 0.8471], ["Hf", 0.9664, 0.3391, 0.6967], ["O", 0.8239, 0.6825, 0.9602], ["Sn", 0.605, 0.0004, 0.7968], ["O", 0.414, 0.8533, 0.7872], ["Sn", 0.1874, 0.5211, 0.9319], ["O", 0.056, 0.5063, 0.7264], ["O", 0.7219, 0.0949, 0.7577], ["O", 0.8339, 0.1449, 0.6754], ["O", 0.5098, 0.5201, 0.6779], ["O", 0.2941, 0.9122, 0.8714], ["Sn", 0.6441, 0.4793, 0.7055], ["O", 0.6635, 0.6678, 0.7228], ["O", 0.8187, 0.1588, 0.9575], ["O", 0.0865, 0.0856, 0.8531], ["O", 0.0388, 0.8222, 0.8515], ["O", 0.496, 0.9846, 0.9569], ["O", 0.023, 0.1352, 0.9047], ["O", 0.8422, 0.6667, 0.6764], ["O", 0.6671, 0.8519, 0.7887], ["Sn", 0.9374, 0.1794, 0.7766], ["O", 0.2998, 0.1829, 0.6761], ["Sn", 0.6627, 0.669, 0.9315], ["O", 0.8091, 0.9533, 0.7263], ["Hf", 0.1034, 0.6974, 0.8721], ["O", 0.4023, 0.2919, 0.7938], ["O", 0.1385, 0.3368, 0.7887], ["Sn", 0.8316, 0.8275, 0.6958], ["O", 0.5083, 0.8465, 0.7232], ["O", 0.5836, 0.498, 0.8399], ["O", 0.0161, 0.7418, 0.7906], ["O", 0.5285, 0.6769, 0.9009], ["O", 0.9999, 0.9968, 0.6767], ["Hf", 0.5876, 0.6675, 0.8103], ["Hf", 0.4526, 0.486, 0.8775], ["O", 0.9498, 0.8059, 0.7288], ["Sn", 0.3824, 0.1649, 0.761], ["O", 0.7599, 0.4447, 0.8017], ["Hf", 0.4202, 0.7707, 0.8719], ["O", 0.0334, 0.2573, 0.7325], ["O", 0.1297, 0.3207, 0.6764], ["O", 0.5044, 0.9326, 0.9026], ["O", 0.9608, 0.0157, 0.7816], ["O", 0.5594, 0.3344, 0.7397], ["O", 0.1802, 0.8303, 0.9596], ["O", 0.0245, 0.9949, 0.9601], ["Hf", 0.834, 0.8419, 0.7622], ["O", 0.9984, 0.6623, 0.9098], ["Sn", 0.1738, 0.4679, 0.7544], ["Sn", 0.867, 0.3541, 0.8249], ["O", 0.7542, 0.9638, 0.8899], ["O", 0.3325, 0.5162, 0.7284], ["O", 0.2588, 0.7189, 0.9065]]}, "definitions": "The barrier for holes is the channel's valence edge less the insulator's, and that for electrons is the insulator's conduction edge less the channel's. By our own rule, the glass's valence edge passes over one filled level for every 20 anions, which in oxides usually puts it 0.2 to 0.7 eV under the highest, and with nitrogen can put it further. Its conduction edge passes over up to as many empty levels that are spread over fewer than ten atoms.", "run_times": ["r²SCAN and HSE06 on the channel's crystal (4 atoms): 11 s on 16 vCPUs (Intel Xeon).", "melt, quench and vibrations of the glass with PET-MAD, 6 runs (105 atoms): 2,348 to 2,529 s each on 4 vCPUs (AMD EPYC).", "r²SCAN relaxation of the glass in the DFT code, 6 runs (105 atoms): 312 to 804 s each on 16 vCPUs (AMD EPYC, Intel Xeon).", "levels of the glass in the DFT code, once with HSE06 and twice with dielectric-dependent PBE0, 6 runs (105 atoms): 402 to 939 s each on 16 vCPUs (AMD EPYC, Intel Xeon).", "melt and quench of the insulator on the channel with PET-MAD, 10 runs (282 atoms): 832 to 1,632 s each on 16 vCPUs (AMD EPYC, Intel Xeon).", "r²SCAN relaxation of the stack in the DFT code, 10 runs (372 atoms): 363 to 1,098 s each on 16 vCPUs (AMD EPYC, Intel Xeon)."]}